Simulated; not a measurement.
{"formula": "La2Pd4AlSi3", "space_group": "P-4m2", "property": "optical response and colour of a metal", "method": {"name": "r²SCAN", "program": "dft", "known_error": "In our tests on 21 metals, its reflectance near 633 nm missed the measured one by 4 percentage points in the median, but by 19 to 28 in copper, TiN and AuAl₂, and in an earlier test by 38 in VN."}, "notes": ["The spectrum is that of independent particles, without local fields or spin–orbit coupling. The free electrons' damping isn't calculated, but taken as 0.1 eV. The transitions between bands are smeared by 0.1 eV, and their lifetimes, which would smooth peaks and dips, are left out.", "A reflectance is a flat surface's at normal incidence, and the colour is that of its mirror reflection in daylight. They and ε are means over polarisations. The film is free-standing and has that mean ε, and the sunlight is AM1.5G. The sphere is far smaller than the wavelength, and a value for a range is a mean over photon energy.", "r²SCAN misplaces the f levels of La, so the transitions from or to them are unreliable.", "The lowest plasmon is taken as the first energy at which ε₁ rises through zero with an ε₂ under 2, or under 5 if that zero is sharp. The strongest peak of energy loss can lie far higher. Over 8 eV ε₁ often grazes zero, so the plasmon can be many eV wide, and another zero could have counted. Its energy hasn't been tested against measurement."], "values": {"unscreened_plasma_energy_of_free_electrons_eV": 4.2, "least_unscreened_plasma_energy_over_polarisations_eV": 2.61, "polarisation_of_plasmon_and_onset": "across c", "lowest_plasmon_eV": 14.32, "interband_onset_eV": null, "reflectance_percent": {"450 nm": 44, "550 nm": 48, "633 nm": 52, "650 nm": 52}, "permittivity_at_633_nm": {"ε1": -1.8, "ε2": 13}, "interband_ε2": {"0.5 eV": 90, "0.75 eV": 45, "1 eV": 26, "1.25 eV": 16, "1.5 eV": 14, "2 eV": 13, "3 eV": 7.6, "5 eV": 7.3}, "plasmonic_quality_−ε1/ε2_at_633_nm": 0.14, "colour_CIELAB": {"L*": 76, "a*": 1, "b*": 6, "C*": 6}, "sunlight_absorbed_by_an_opaque_piece_percent": 40, "daylight_through_a_10_nm_film_percent": 35, "width_of_hyperbolic_range_eV": 0.0, "absorption_of_a_small_sphere_in_water_um2_per_um3": {"400 to 700 nm": 25, "700 to 1350 nm": 7.3}, "mean_interband_ε2_from_800_to_2500_nm": 32}, "structure": {"cell": {"a": 4.282, "c": 10.153}, "sites": [["La", "2g", 0, 0.5, 0.2496], ["Pd", "1a", 0, 0, 0], ["Pd", "1b", 0.5, 0.5, 0], ["Pd", "2g", 0, 0.5, 0.6303], ["Al", "1c", 0.5, 0.5, 0.5], ["Si", "1d", 0, 0, 0.5], ["Si", "2g", 0, 0.5, 0.8742]], "relaxed_in": "r²SCAN", "starting_structure": "a calculated one from the Alexandria database"}, "ground_state": {"method": "r²SCAN", "program": "dft", "energy_above_hull_meV_per_atom": 22, "magnetic_order": "none"}, "notes_on_the_results": {"notes": ["The free electrons' plasma energy is 4.20 eV (4.8 across c and 2.6 along c). The plasmon is given for light polarised across c, where the crystal conducts best. That polarisation's ε₁ first rises through zero at 1.89 eV, but with an ε₂ of 14 that is too damped to count as a plasmon. The lowest zero that is sharp, or has little loss, is the plasmon at 14.32 eV.", "Up to 8 eV, the mean ε₂ of the transitions between bands has a local peak of 9.3 at 4.3 eV. For light polarised across c, the ε₂ of the transitions between bands is already over 1 at 0.3 eV, the lowest energy that is looked at, so no onset is given. A clear window, in which it stays under 1 just above the plasmon, is looked for only where the plasmon lies under 5 eV.", "At 633 nm, by axis, ε is 0.32 + 15i across c and −6.0 + 8.5i along c. Depending on the polarisation, it reflects 48% across c and 59% along c, a contrast of 10 points by the unrounded values.", "Between 0.5 and 5 eV, a small sphere of it in water absorbs with its most prominent peak at 3.16 eV, where its cross-section for each volume is 39 μm² per μm³ and ε is −0.83 + 6.5i for the polarisation that absorbs most. By 5 eV that cross-section has risen further, to 54. The sphere's plasmon needs ε₁ near −3.5 and a small ε₂.", "From 5.53 eV to 6.64 eV, ε₁ is negative for one polarisation and positive for another, and that is the widest of several such stretches. But to count as hyperbolic it has to be larger in size than ε₂ in both, and no such range is 0.05 eV wide. Within that stretch it comes nearest at 6.17 eV, where ε is 1.6 + 6.7i across c and −1.8 + 7.3i along c."]}, "run_times": {"this_property": ["r²SCAN single point with independent-particle optics (10 atoms, 294 k-points, 147-point k-mesh for the optics, 157 bands, k·p interpolation between the k-points): 95 s on 4 vCPUs (AMD EPYC)."]}}